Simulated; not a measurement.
{"formula": "GeSb2Te4", "space_group": "R3m", "property": "point defect", "of": {"defect": "interstitial Sb"}, "method": {"name": "HSE06 supercell at one k-point, with the atoms held where r²SCAN+rVV10 left them after a search in PBEsol, and corrected for its size", "program": "VASP 6.6.1, with our DFT code for the band gap and the permittivities, our DFT code for the step to the valence-band top, our DFT code for the search for higher spins, and pydefect 0.10.1 for the correction", "known_error": "This sort of defect wasn't checked systematically, but donors' levels deeper than 0.1 eV were 0.3 eV from measured ones on average, and anion vacancies' 0.5 eV. Any check of this hybrid's levels against measurement, here or in the notes, used r²SCAN's step from the supercell's highest filled level to the valence-band top. None was repeated with the hybrid's own step, which is used here. That step is calculated in our DFT code, and is taken to be the same in VASP. At its one k-point the perfect supercell has relaxed to a structure that differs by 0.06 Å (root mean square) from the crystal's own cell. The band edges are that cell's, and the supercell's may differ, so the levels' places in the gap are less sure."}, "notes": ["Charges from +3 to +1 were calculated, in a supercell of 49 atoms whose images lie 11.2 Å apart. There, at one mean-value k-point, away from Γ, VASP relaxed eleven defect structures with PBEsol, and then, with r²SCAN+rVV10, the best at each charge that the defect held. A relaxation stops, often at its first step in the second functional, once it is predicted to gain under 4 meV more in the first or 8 meV in the second, and that gain is counted. One that runs out of steps may have up to 50 meV left. The size correction (after Kumagai and Oba) uses a static permittivity of 23 to 141 by axis, from our DFT code's perturbation theory with r²SCAN. That functional gives this crystal a direct gap of only 0.33 eV, so the permittivity is a rough one, from a coarse k-mesh that avoids the points of high symmetry.", "Only its likeliest places were calculated, so a lower one may have been missed. Only the nearest neighbours are listed, so longer bonds may be left out.", "The remaining notes are on the crystal's structure and ground state.", "Without spin–orbit coupling, a narrow gap in r²SCAN+rVV10 of a compound of Sb, Te, Hg or Tl can be too wide as well as too narrow.", "With spin–orbit coupling a gap in r²SCAN+rVV10 is usually too narrow, so it needn't be nearer the real one than the gap without."], "caution": "Some of these results are doubtful; see the notes after them.", "structure": {"cell": {"a": 4.223, "c": 42.779}, "sites": [["Ge", "3a", 0, 0, 0], ["Sb", "3a", 0, 0, 0.2422], ["Sb", "3a", 0, 0, 0.4816], ["Te", "3a", 0, 0, 0.1081], ["Te", "3a", 0, 0, 0.3663], ["Te", "3a", 0, 0, 0.6164], ["Te", "3a", 0, 0, 0.8624]], "relaxed_in": "r²SCAN+rVV10", "starting_structure": "a calculated one from the Materials Project"}, "values": {"host_band_gap_eV": 0.4, "stable_charges": null, "transition_levels": [{"charges": "+3/+1", "above_valence_band_eV": 0.28, "below_conduction_band_eV": 0.12}, {"charges": "+1/0", "above_valence_band_eV": null, "below_conduction_band_eV": null}]}, "ground_state": {"method": "r²SCAN+rVV10", "program": "our DFT code", "energy_above_hull_meV_per_atom": 17, "magnetic_order": "none"}, "notes_on_the_results": {"notes": ["VASP then ran HSE06 on three of the defect's structures and on the perfect cell, with the atoms held. Those are the states that were stable in r²SCAN or might become so, and the hybrid hasn't tested any other charge. The valence-band top is the perfect cell's highest level, moved by HSE06's own step from its k-point to the true top, and the gap of 0.4 eV is HSE06's by our DFT code. Spin–orbit coupling is left out, and may narrow that gap by up to a few tenths of an eV. The step from the perfect cell's highest filled level to the valence-band top is 0.42 eV, by two HSE06 runs in our DFT code on r²SCAN+rVV10's structures: the perfect supercell at its one k-point, and the crystal's own cell on a k-mesh. Having only one k-point shifts that level, usually downwards through the exact exchange, and counting the step from it cancels that error.", "The study in r²SCAN has these doubts. No charge more negative than +1 was calculated. The defect may rearrange again to take more carriers, so which of those are stable isn't known. The hybrid ran only on its structures, so a level beside a charge of 0 isn't settled here either.", "As the Fermi level rises through the gap, the defect's charge seems to go from +3 to +1, then 0. (+3/+1) lies 0.28 eV above the valence-band top and 0.12 eV below the conduction-band bottom. It takes more than one electron at once, but there the charge +2 lies 0.01 eV higher, so near that a negative U isn't shown. (+1/0) is shallow: no supercell had that charge, and a hydrogen-like model with a calculated band mass of 0.32 free-electron masses binds it by under 0.01 eV. No negative state was found to be stable in the gap.", "Counting from the valence-band top, the study from r²SCAN+rVV10's energies, in the same gap, has (+3/+1) at 0.24 eV; (+1/0) not settled. Not all of that study's levels are settled.", "At a charge of +3, it has 6 Te at 2.98 to 3.05 Å. At a charge of +1, it has 6 Te at 2.95 to 3.09 Å.", "Where a closed shell's last filled and first empty orbitals lay close in energy and were at least partly localised, our DFT code relaxed it in r²SCAN+rVV10 both without spin and as a triplet. For the charge of +1, where they lay 0.14 eV apart, the triplet was then relaxed in VASP too, and there it lies 0.02 eV lower than the closed shell, and so takes its place. So the spin at +1 is unsure in r²SCAN+rVV10. Our DFT code then ran HSE06 on both spins, each held at its own structure in r²SCAN+rVV10. In HSE06 the triplet at +1 is 0.02 eV higher than the closed shell. That is too near for HSE06 to settle the spin. No state with opposed spins and no net moment was sought.", "No run was made at a charge of 0, so a deeper state there isn't ruled out. No run was made at a negative charge, since the search stops where PBEsol shows no level of the defect's own for more electrons, so such a state isn't ruled out. That near the valence-band top, and at so high a charge, (+3/+1) may not lie in the gap at all, given the error of the correction for the cell's size. The search stops at a charge of +3, though the defect has more electrons to lose. So a level may be missing where the Fermi level is low.", "The remaining notes are on the crystal's structure and ground state.", "The crystal's relaxation moved far from the starting structure.", "Another structure of this formula, one from Alexandria in space group R-3m, lies 9 meV per atom below the crystal."]}, "run_times": {"this_property": ["Our DFT code, r²SCAN single point, 2 runs (7 atoms): 5 s (49 k-points) and 11 s (196 k-points) on 4 vCPUs (AMD EPYC).", "Our DFT code, r²SCAN single point with band energies, 7 runs (7 atoms): from 9 s (100 k-points, bands at 4 k-points) to 18 s (121 k-points, bands at 88 k-points) on 4 vCPUs (AMD EPYC), summing to 84 s.", "Our DFT code, HSE06 single point with band energies, 2 runs (7 atoms, 100 k-points): 30 min (bands at 3 k-points) and 34 min (bands at 5 k-points) on 16 vCPUs (AMD EPYC).", "Our DFT code, r²SCAN DFPT permittivity and Born charges with their ground state (7 atoms, 49 k-points): 7.0 min on 4 vCPUs (AMD EPYC).", "Our DFT code, r²SCAN DFPT Γ-point phonons with their ground state (7 atoms, 49 k-points): 7.3 min on 16 vCPUs (AMD EPYC).", "pydefect, finite-size charge corrections, 20 runs: 2 to 3 s each on 4 vCPUs, summing to 57 s.", "Our DFT code, r²SCAN+rVV10 relaxation of a supercell's atoms, to compare its spins, 2 runs (50 atoms, 1 k-point): 59 s (3 steps) and 3.0 min (spin-polarised, 4 steps) on 4 vCPUs (Intel Xeon).", "Our DFT code, HSE06 single point of a supercell, to compare its spins, 2 runs (50 atoms, 1 k-point): 2.6 min and 4.5 min (spin-polarised) on 4 vCPUs (Intel Xeon).", "Our DFT code, HSE06 single point of the perfect supercell for the step to the valence-band top (49 atoms, 1 k-point): 88 s on 16 vCPUs (Intel Xeon).", "Our DFT code, HSE06 single point with band edges for the step to the valence-band top (7 atoms, 98 k-points): 51 s on 16 vCPUs (Intel Xeon).", "Its runs, timed or not, include those on the perfect crystal, and the semilocal search for the defect's structures."]}}